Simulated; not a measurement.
{"formula": "MgRuGa", "space_group": "Amm2", "property": "electric field gradients and quadrupole couplings", "method": {"name": "r²SCAN", "program": "dft", "known_error": "In our tests on 74 crystals, 83 quadrupole couplings of various elements lay typically 10% from the measured ones, and within 25% four times in five, though small ones can be far off."}, "notes": ["The gradients are for atoms at rest. Vzz is the tensor's principal value of largest size. A coupling is the size of eQVzz/h, for the isotope's tabulated quadrupole moment Q (Stone, IAEA, INDC(NDS)-0833, 2021). A site's number counts its element's sites in the structure's order."], "caution": "The crystal's structure or ground state is in some doubt; see the notes after the results.", "values": {"sites": {"Mg1": {"Vzz_1e21_V_per_m2": 2.37, "asymmetry": 0.33, "isotope": "25Mg", "quadrupole_coupling_size_MHz": 11.4, "highest_NQR_line_MHz": 3.35}, "Mg2": {"Vzz_1e21_V_per_m2": 1.16, "asymmetry": 0.38, "isotope": "25Mg", "quadrupole_coupling_size_MHz": 5.59, "highest_NQR_line_MHz": 1.63}, "Ru1": {"Vzz_1e21_V_per_m2": -0.63, "asymmetry": 0.22, "isotope": "101Ru", "quadrupole_coupling_size_MHz": 6.97, "highest_NQR_line_MHz": 2.07}, "Ru2": {"Vzz_1e21_V_per_m2": -3.39, "asymmetry": 0.17, "isotope": "101Ru", "quadrupole_coupling_size_MHz": 37.8, "highest_NQR_line_MHz": 11.3}, "Ga1": {"Vzz_1e21_V_per_m2": 10.4, "asymmetry": 0.76, "Vzz_axis": "along b", "isotope": "69Ga", "quadrupole_coupling_size_MHz": 43.1, "highest_NQR_line_MHz": 23.5}, "Ga2": {"Vzz_1e21_V_per_m2": -2.41, "asymmetry": 0.63, "Vzz_axis": "along b", "isotope": "69Ga", "quadrupole_coupling_size_MHz": 9.97, "highest_NQR_line_MHz": 5.31}}}, "structure": {"cell": {"a": 3.153, "b": 4.338, "c": 13.173}, "sites": [["Mg", "2a", 0, 0, 0], ["Mg", "2b", 0.5, 0, 0.1907], ["Ru", "2a", 0, 0, 0.3622], ["Ru", "2a", 0, 0, 0.6623], ["Ga", "2b", 0.5, 0, 0.514], ["Ga", "2b", 0.5, 0, 0.8192]], "relaxed_in": "r²SCAN", "starting_structure": "a calculated one from the Alexandria database"}, "ground_state": {"method": "r²SCAN", "program": "dft", "energy_above_hull_meV_per_atom": 52, "magnetic_order": "none"}, "notes_on_the_results": {"notes": ["By Löwdin's projections, Ga1's p orbital along the axis of Vzz holds 0.92 electrons, and the two across it 0.90 each on average; Ga2's p orbital along the axis of Vzz holds 0.88 electrons, and the two across it 0.82 each on average. These counts move charge from anions to cations, so they compare only between sites with like neighbours, and to about 0.03 electron. In our tests an imbalance of under 0.2 electron followed the gradient poorly.", "At Mg1, Mg2, Ru1 and Ru2, a coarser mesh of k-points may change the gradient by up to a quarter, or by 0.04 × 10²¹ V/m² where it is small.", "The remaining notes are on the crystal's structure and ground state.", "Another structure of this formula, one from OQMD in space group Cmcm, lies 22 meV per atom below the crystal."]}, "run_times": {"this_property": ["r²SCAN single point with electric field gradients (6 atoms, 4,500 k-points): 29 s on 16 vCPUs (Intel Xeon).", "r²SCAN single point with electric field gradients (6 atoms, 2,112 k-points): 91 s on 4 vCPUs (Intel Xeon).", "r²SCAN single point (6 atoms, 972 k-points): 55 s on 4 vCPUs (Intel Xeon).", "Together these used 17 vCPU-minutes."]}}